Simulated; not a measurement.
{"formula": "NaMnTiS3", "space_group": "P-1", "property": "magnetic ground state among collinear orders", "method": {"name": "r²SCAN", "program": "dft", "known_error": "On insulators without a U in our tests, it told rightly whether a magnet has a net moment or is an antiferromagnet in 124 of 135, missed measured ordered moments by 0.4 μB on average, and gave an order to 9 of 22 that really have none. Its competing phases and elements may have used any of our builds. Put on one zero, their energies agreed within 0.13 meV per atom in nine of ten, but about one magnetic run in fifty ended in another state."}, "notes": ["The moments are spins alone, and a site's is that within a sphere whose radius is about 0.4 of its atom's shortest bond.", "A label such as Mn1 counts that element's sites, in the structure's order."], "caution": "Some of these results are doubtful; see the notes after them.", "structure": {"cell": {"a": 6.869, "b": 7.268, "c": 10.508, "alpha": 69.96, "beta": 83.79, "gamma": 74.33}, "sites": [["Na", "2i", 0.4808, 0.0267, 0.2009], ["Na", "2i", 0.481, 0.4804, 0.3035], ["Mn", "2i", 0.0644, 0.8554, 0.7432], ["Mn", "2i", 0.0687, 0.3535, 0.7612], ["Ti", "1a", 0, 0, 0], ["Ti", "1c", 0, 0.5, 0], ["Ti", "2i", 0.0018, 0.2509, 0.4884], ["S", "2i", 0.1471, 0.8395, 0.2484], ["S", "2i", 0.1561, 0.3399, 0.2485], ["S", "2i", 0.244, 0.4165, 0.5556], ["S", "2i", 0.2445, 0.7153, 0.9422], ["S", "2i", 0.2509, 0.9185, 0.5454], ["S", "2i", 0.2571, 0.21, 0.9516]], "relaxed_in": "r²SCAN", "starting_structure": "a calculated one from the Alexandria database"}, "values": {"magnetic_order": "ferrimagnetic", "kind_of_order_is_decided_in_this_method": false, "net_moment_μB_per_formula_unit": 0.0, "site_moments_μB": {"Mn1": 3.68, "Mn2": -3.69, "Ti1": 0.69, "Ti2": 0.66, "Ti3": -0.66, "S5": 0.04, "S6": -0.03}, "list_of_orders": [{"order": "spins opposed in all of the Mn–Mn pairs at 3.65 Å, all at 4.94 Å and half at 6.80 Å", "energy_meV_per_magnetic_atom": -14.4}, {"order": "the ground state's order (spins opposed in all of the Mn–Mn pairs at 3.65 Å, half at 4.94 Å and half at 6.80 Å)", "energy_meV_per_magnetic_atom": -1.1}, {"order": "spins opposed in none of the Mn–Mn pairs at 3.65 Å, none at 4.94 Å and all at 6.80 Å (0.5 μB on Ti)", "energy_meV_per_magnetic_atom": -0.5}, {"order": "parallel spins on Mn with Ti opposed (0.5 μB on Ti)", "energy_meV_per_magnetic_atom": 0}]}, "ground_state": {"method": "r²SCAN", "program": "dft", "energy_above_hull_meV_per_atom": 91}, "notes_on_the_results": {"notes": ["By their coarse meshes of k-points, the list's energies can be several meV off.", "The crystal's relaxation began in space group Cmcm with 12 atoms in the primitive cell, and didn't keep that symmetry.", "The magnetic order is undecided, since the runs disagree on how the lowest states rank. One of them has a net moment of 0.9 μB per formula unit, and the values are for another. Spins are opposed in all of the Mn1–Ti3 pairs at 2.91 Å and in all of the Mn2–Ti2 pairs at 2.99 Å.", "This is the lowest state found from 11 collinear starts. The list's distances and energies, per Mn or Ti atom, are from rougher runs with fewer k-points, on the structure relaxed from parallel spins. With the two compared states relaxed and with the full k-points, this state lies 36 meV per Mn or Ti atom below the state whose large Mn spins are parallel. The order that is lowest in the list was relaxed too, and ended clearly higher. The list leaves out further states, from +7.5 up.", "This order ends lower than in the list, after a relaxation that strains the crystal by up to 2.4% and shifts atoms by up to 0.52 Å.", "Calculated moments can open a gap as narrow as this crystal's in one that is really a metal, as r²SCAN's do in TaSe₂, though a real gap may also be wider."]}}